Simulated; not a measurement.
{"formula": "Y2CrO6", "space_group": "C2/c", "property": "elastic stiffness", "method": {"name": "r²SCAN, from the stresses under strains of about 1% with the atoms relaxed, at 0 K", "program": "dft", "known_error": "In our tests of r²SCAN on semiconductors and insulators without moments, the bulk modulus was typically 6% from the measured one (167 crystals), and the shear modulus 4%, mostly too high (57)."}, "notes": ["The constants are the independent ones, in Voigt's notation, with x along a and y in the plane of a and b.", "The first three moduli are a polycrystal's, as Hill's means of Reuss's and Voigt's bounds, and they give the sound speeds and the Debye temperature. The hydrostatic bulk modulus is a single crystal's, in the limit of zero pressure. The minimum conductivity is Cahill's estimate of what vibrations alone would carry in the same solid fully disordered, at high temperature, and isn't the crystal's.", "An elastically stable crystal can still have unstable vibrations.", "The remaining notes are on the crystal's structure and ground state.", "The gap in r²SCAN is typically 20 to 30% too narrow, by our tests."], "caution": "Some of these results are doubtful; see the notes after them.", "structure": {"cell": {"a": 13.301, "b": 4.316, "c": 8.108, "beta": 108.49}, "sites": [["Y", "8f", 0.175, 0.0115, 0.0861], ["Cr", "4e", 0, 0.4571, 0.25], ["O", "8f", -0.0007, 0.2299, 0.4126], ["O", "8f", 0.1051, 0.3263, 0.8062], ["O", "8f", 0.2408, 0.4699, 0.6216]], "relaxed_in": "r²SCAN", "starting_structure": "a calculated one from the Open Quantum Materials Database"}, "values": {"bulk_modulus_GPa": 126, "shear_modulus_GPa": 36.9, "young_modulus_GPa": 101, "poisson_ratio": 0.37, "elastically_stable": true, "elastic_constants_GPa": {"C11": 159, "C12": 115, "C13": 94.9, "C22": 201, "C23": 87.3, "C33": 188, "C44": 74.6, "C55": 37.1, "C66": 25.5, "C15": -19.4, "C25": 16.4, "C35": 12.7, "C46": 11.2}, "density_g_per_cm3": 4.9, "hydrostatic_bulk_modulus_GPa": 126, "bulk_modulus_bounds_GPa": [126, 127], "shear_modulus_bounds_GPa": [29.6, 44.2], "universal_anisotropy_index": 2.5, "bulk_over_shear_modulus": 3.42, "young_moduli_along_x_y_z_GPa": [54.4, 92.4, 114], "linear_compressibilities_along_x_y_z_per_TPa": [3.17, 1.95, 2.83], "longitudinal_sound_speed_km_per_s": 5.98, "transverse_sound_speed_km_per_s": 2.74, "mean_sound_speed_km_per_s": 3.09, "debye_temperature_K": 399, "minimum_lattice_thermal_conductivity_W_per_m_K": 1.2}, "ground_state": {"method": "r²SCAN", "program": "dft", "energy_above_hull_meV_per_atom": 0, "magnetic_order": "none"}, "notes_on_the_results": {"notes": ["The crystal is so anisotropic that its polycrystal's shear modulus, and what follows from that, is only a rough guide."]}, "run_times": {"this_property": ["r²SCAN relaxation in a fixed cell for the elastic constants, 9 runs (18 atoms, 108 k-points): from 10 s (2 steps) to 31 s (6 steps) on 16 vCPUs (AMD EPYC), summing to 3.5 min."]}}